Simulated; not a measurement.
{"formula": "CeYCu2O2Se2", "space_group": "P4mm", "property": "orbital make-up of the electronic states", "method": {"name": "r²SCAN, with Löwdin's projections of the states", "program": "our DFT code", "known_error": "In our tests on 61 crystals, our DFT code and VASP agreed within 0.05 eV on a centre and 1 point on a share nine times in ten, but another choice of orbitals often changes a share by 10 to 60% of itself, and typically moves a centre by 0.1 eV, or by 0.3 for an early metal's d and 0.7 for a metal's p."}, "notes": ["Our DFT code projects the states on free atoms' orbitals, made orthogonal by Löwdin's method, and our own script averages over energy, so counts and shares are approximate.", "A shell's centre is the mean energy of the middle 80% of its filled states, over all its element's atoms, and its marks are the means around their 10% and 90% points. Its count includes its share of the bonds, so a formally empty shell has one too.", "What a shell has below the lowest energy that is counted, as in the 2s bands of N, O and F, is left out, so its count can be short.", "Energies are from the valence-band top, and states are counted down to −12 eV. A shell may have gaps between its marks, so its centre is a mean and needn't be a level. Weight in a distant band can pull a mark far out, and the centre too.", "The shares of the highest filled and the lowest empty state are means over any states that are degenerate with them. Those within 0.3 eV can differ, since a flatter band nearby can outweigh that state.", "The rest of the states lies in shells that aren't named, such as most elements' outer s, or in no orbital, as between the atoms. Most metals' empty p shells aren't projected on, so their neighbours' counts and shares take in part of that weight.", "The d shells of Ce and Y are wide enough to take in part of the neighbours' states, so their weight in the filled states can be too high.", "These states are calculated without spin–orbit coupling, which would split Ce 4f and Se 4p.", "The remaining notes are on the crystal's structure and ground state.", "r²SCAN leaves the 4f electron of trivalent Ce at the Fermi level, which can make an insulator a metal. A partly filled 4f shell has several states in r²SCAN, and a calculation can end in one that is up to 0.1 eV per atom above the lowest.", "Beside the open 4f shell of trivalent Ce, Eu or Yb, the gap in r²SCAN usually opens at the 4f levels, and was 4 to 8 times too narrow in our tests on five oxides.", "r²SCAN can choose the wrong magnetic order, or give one to a crystal that really has none."], "caution": "The crystal's structure or ground state is in some doubt; see the notes after the results.", "values": {"filled_shells": {"Ce 5d": {"electrons_per_atom": 1.3, "centre_eV": -5.3, "lower_mark_eV": -6.6, "upper_mark_eV": -2.6}, "Ce 4f": {"electrons_per_atom": 1.2, "centre_eV": -0.59, "lower_mark_eV": -4.5, "upper_mark_eV": 0.0}, "Y 4d": {"electrons_per_atom": 1.3, "centre_eV": -5.34, "lower_mark_eV": -6.5, "upper_mark_eV": -3.1}, "Cu 3d": {"electrons_per_atom": 9.8, "centre_eV": -3.14, "lower_mark_eV": -4.8, "upper_mark_eV": -1.9}, "O 2p": {"electrons_per_atom": 4.8, "centre_eV": -5.02, "lower_mark_eV": -6.1, "upper_mark_eV": -3.9}, "Se 4p": {"electrons_per_atom": 4.9, "centre_eV": -4.69, "lower_mark_eV": -6.7, "upper_mark_eV": -1.7}}, "shares_within_0.3_eV_of_the_valence_band_top_percent": {"Ce 4f": 94, "Ce 5d": 1, "Se 4p": 1, "O 2p": 1, "Cu 3d": 1, "Y 4d": 1, "the rest": 1}, "shares_within_0.3_eV_of_the_conduction_band_bottom_percent": {"Ce 4f": 76, "Ce 5d": 14, "Se 4p": 2, "Cu 3d": 1, "Y 4d": 1, "O 2p": 1, "the rest": 5}, "shares_of_the_highest_filled_state_percent": {"Ce 4f": 92, "Se 4p": 2, "O 2p": 2, "Ce 5d": 2, "Cu 3d": 1, "the rest": 1}, "shares_of_the_lowest_empty_state_percent": {"Ce 4f": 71, "Ce 5d": 19, "Y 4d": 2, "Cu 3d": 1, "O 2p": 1, "the rest": 7}, "other_spins_edge_below_the_valence_band_top_eV": 1.02, "other_spins_edge_above_the_conduction_band_bottom_eV": 0.37, "top_and_bottom_have_opposite_spins": false}, "structure": {"cell": {"a": 3.944, "c": 8.763}, "sites": [["Ce", "1a", 0, 0, 0], ["Y", "1b", 0.5, 0.5, 0.2669], ["Cu", "2c", 0.5, 0, 0.6339], ["O", "2c", 0.5, 0, 0.1444], ["Se", "1a", 0, 0, 0.4589], ["Se", "1b", 0.5, 0.5, 0.81]], "relaxed_in": "r²SCAN", "starting_structure": "a calculated one from the Open Quantum Materials Database"}, "ground_state": {"method": "r²SCAN", "program": "our DFT code", "energy_above_hull_meV_per_atom": null, "magnetic_order": "ferromagnetic", "kind_of_order_is_decided_in_this_method": false}, "notes_on_the_results": {"notes": ["The remaining notes are on the crystal's structure and ground state.", "The magnetic order is undecided, since the states that were compared may fill their orbitals differently.", "An order of the f orbitals shifts atoms by up to 0.02 Å, which is averaged out in the structure that is given.", "The f electrons can settle in several states here, and a plain start needn't reach the lowest. So after a first relaxation and search of the magnetic orders, our DFT code searched for it, on coarse settings and with no symmetry imposed. The r²SCAN structure and order were then found again, starting from that search's orbitals, which may have less symmetry than the structure that is given. A lower state may still exist, as in a larger cell. The crystal isn't compared with competing phases, since their orbitals weren't searched in that way."]}, "run_times": {"this_property": ["Our DFT code, r²SCAN single point with density of states (8 atoms, 256 k-points, 1,372-point k-mesh for the density of states, spin-polarised): 20 min on 4 vCPUs (Intel Xeon)."]}}